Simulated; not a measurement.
{"formula": "YMgPd2As2", "space_group": "P6_3/mmc", "property": "optical response and colour of a metal", "method": {"name": "r²SCAN", "program": "dft", "known_error": "In our tests on 21 metals, its reflectance near 633 nm missed the measured one by 4 percentage points in the median, but by 19 to 28 in copper, TiN and AuAl₂, and in an earlier test by 38 in VN."}, "notes": ["The spectrum is that of independent particles, without local fields or spin–orbit coupling. The free electrons' damping isn't calculated, but taken as 0.1 eV. The transitions between bands are smeared by 0.1 eV, and their lifetimes, which would smooth peaks and dips, are left out.", "A reflectance is a flat surface's at normal incidence, and the colour is that of its mirror reflection in daylight. They and ε are means over polarisations. The film is free-standing and has that mean ε, and the sunlight is AM1.5G. The sphere is far smaller than the wavelength, and a value for a range is a mean over photon energy. The dip is the lowest clear local minimum from 390 to 750 nm, and its place is only rough.", "The lowest plasmon is taken as the first energy at which ε₁ rises through zero with an ε₂ under 2, or under 5 if that zero is sharp. The strongest peak of energy loss can lie far higher. Over 8 eV ε₁ often grazes zero, so the plasmon can be many eV wide, and another zero could have counted. Its energy hasn't been tested against measurement."], "values": {"unscreened_plasma_energy_of_free_electrons_eV": 4.4, "least_unscreened_plasma_energy_over_polarisations_eV": 3.35, "polarisation_of_plasmon_and_onset": "along c", "lowest_plasmon_eV": 14.37, "interband_onset_eV": null, "reflectance_percent": {"450 nm": 38, "550 nm": 36, "633 nm": 35, "650 nm": 35}, "permittivity_at_633_nm": {"ε1": 6.3, "ε2": 9.8}, "dip_in_reflectance": {"wavelength_nm": 510, "reflectance_percent": 34}, "interband_ε2": {"0.5 eV": 26, "0.75 eV": 16, "1 eV": 9.3, "1.25 eV": 6.8, "1.5 eV": 7.8, "2 eV": 9.7, "3 eV": 12, "5 eV": 7.6}, "colour_CIELAB": {"L*": 66, "a*": 2, "b*": -3, "C*": 4}, "sunlight_absorbed_by_an_opaque_piece_percent": 53, "daylight_through_a_10_nm_film_percent": 41, "width_of_hyperbolic_range_eV": 0.0, "absorption_of_a_small_sphere_in_water_um2_per_um3": {"400 to 700 nm": 14, "700 to 1350 nm": 10}, "mean_interband_ε2_from_800_to_2500_nm": 12}, "structure": {"cell": {"a": 4.278, "c": 13.804}, "sites": [["Y", "2b", 0, 0, 0.25], ["Mg", "2a", 0, 0, 0], ["Pd", "4f", "1/3", "2/3", 0.0964], ["As", "4f", "1/3", "2/3", 0.6251]], "relaxed_in": "r²SCAN", "starting_structure": "a calculated one, made by putting other elements into a structure from the Materials Project or the Crystallography Open Database and relaxing it with the learned potential PET-OMat"}, "ground_state": {"method": "r²SCAN", "program": "dft", "energy_above_hull_meV_per_atom": 61, "magnetic_order": "none"}, "notes_on_the_results": {"notes": ["The free electrons' plasma energy is 4.40 eV (3.3 across c and 6.0 along c). The plasmon is given for light polarised along c, where the crystal conducts best. That polarisation's ε₁ first rises through zero at 1.82 eV, but with an ε₂ of 4.4 that is too damped to count as a plasmon. With such a loss a zero counts only if its width is under a fifth of its energy, and this one's width is 0.47 eV. The lowest zero that is sharp, or has little loss, is the plasmon at 14.37 eV.", "Up to 8 eV, the mean ε₂ of the transitions between bands has local peaks of 15 at 3.2 eV and 8.0 at 7.4 eV. For light polarised along c, the ε₂ of the transitions between bands is already over 1 at 0.3 eV, the lowest energy that is looked at, so no onset is given. A clear window, in which it stays under 1 just above the plasmon, is looked for only where the plasmon lies under 5 eV.", "At 633 nm, by axis, ε is 8.3 + 12i across c and 2.3 + 5.3i along c. Depending on the polarisation, it reflects 40% across c and 26% along c, a contrast of 14 points.", "Between 0.5 and 5 eV, a small sphere of it in water absorbs with its most prominent peak at 1.67 eV, where its cross-section for each volume is 19 μm² per μm³ and ε is −3.0 + 4.2i for the polarisation that absorbs most. By 5 eV that cross-section has risen further, to 59. The sphere's plasmon needs ε₁ near −3.5 and a small ε₂.", "From 1.08 eV to 1.82 eV, ε₁ is negative for one polarisation and positive for another, and that is the widest of several such stretches. But to count as hyperbolic it has to be larger in size than ε₂ in both, and no such range is 0.05 eV wide. Within that stretch it comes nearest at 1.44 eV, where ε is 8.1 + 9.8i across c and −8.6 + 4.4i along c."]}, "run_times": {"this_property": ["r²SCAN single point with independent-particle optics (12 atoms, 400 k-points, 183 bands, k·p interpolation between the k-points): 3.0 min on 4 vCPUs (Intel Xeon)."]}}